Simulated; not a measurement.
{"formula": "Fr2LiMoBr6", "space_group": "Fm-3m", "property": "orbital make-up of the electronic states", "method": {"name": "r²SCAN+U+rVV10 (U = 2.7 eV on Mo), with Löwdin's projections of the states", "program": "our DFT code", "known_error": "In our tests on eleven compounds of Cr to Ni, VASP's U, which acts on other orbitals than our DFT code's, gave the d states 1 to 9 points more of the valence edge, in one made the lowest empty state another band's, and moved the d states' centre up by up to 0.4 eV and the anion's p down by up to 0.6 in the five where those were compared, while another choice of orbitals often changes a share by 10 to 60% of itself."}, "notes": ["Our DFT code projects the states on free atoms' orbitals, made orthogonal by Löwdin's method, and our own script averages over energy, so counts and shares are approximate.", "A shell's centre is the mean energy of the middle 80% of its filled states, over all its element's atoms, and its marks are the means around their 10% and 90% points. Its count includes its share of the bonds, so a formally empty shell has one too.", "Energies are from the valence-band top, and states are counted down to −17 eV. A shell may have gaps between its marks, so its centre is a mean and needn't be a level. Weight in a distant band can pull a mark far out, and the centre too.", "The U lowers the filled states of the shell that it acts on and raises the empty ones, so these figures depend on its size.", "The shares of the highest filled and the lowest empty state are means over any states that are degenerate with them. Those within 0.3 eV can differ, since a flatter band nearby can outweigh that state.", "The rest of the states lies in shells that aren't named, such as most elements' outer s, or in no orbital, as between the atoms. Most metals' empty p shells aren't projected on, so their neighbours' counts and shares take in part of that weight.", "These states are calculated without spin–orbit coupling, which would split Br 4p.", "The remaining notes are on the crystal's structure and ground state.", "Nearly all the compounds of Fr from which the hull is built are copies of like elements' compounds, so a missing competing phase is likelier than usual.", "r²SCAN+U+rVV10 can choose the wrong magnetic order, or give one to a crystal that really has none."], "caution": "The crystal's structure or ground state is in some doubt; see the notes after the results.", "values": {"filled_shells": {"Mo 4d": {"electrons_per_atom": 4.6, "centre_eV": -2.5, "lower_mark_eV": null, "upper_mark_eV": -0.2}, "Br 4p": {"electrons_per_atom": 5.6, "centre_eV": -1.58, "lower_mark_eV": -3.3, "upper_mark_eV": -0.4}}, "shares_within_0.3_eV_of_the_valence_band_top_percent": {"Br 4p": 70, "Mo 4d": 28, "the rest": 3}, "shares_within_0.3_eV_of_the_conduction_band_bottom_percent": {"Mo 4d": 59, "Br 4p": 25, "the rest": 16}, "shares_of_the_highest_filled_state_percent": {"Br 4p": 66, "Mo 4d": 33, "the rest": 2}, "shares_of_the_lowest_empty_state_percent": {"Mo 4d": 61, "Br 4p": 19, "the rest": 21}}, "structure": {"cell": {"a": 10.792}, "sites": [["Fr", "8c", 0.25, 0.25, 0.25], ["Li", "4a", 0, 0, 0], ["Mo", "4b", 0.5, 0.5, 0.5], ["Br", "24e", 0.2561, 0, 0]], "relaxed_in": "r²SCAN+U+rVV10 (U = 2.7 eV on Mo)", "starting_structure": "a guess, made by putting other elements into another crystal's structure, with its cell estimated from like compounds, by learned potentials and a fit to DFT's volumes"}, "ground_state": {"method": "r²SCAN+U+rVV10", "program": "our DFT code", "energy_above_hull_meV_per_atom": 4, "magnetic_order": "antiferromagnetic"}, "notes_on_the_results": {"notes": ["Part of Mo 4d lies far down, among the s bands, which pull its lower mark down to −4.9 eV, so that isn't given as a value.", "The remaining notes are on the crystal's structure and ground state.", "The gap in r²SCAN+U+rVV10 may be too narrow, but a U on Mo or W can also open a gap in a crystal that is really a metal."]}, "run_times": {"this_property": ["Our DFT code, r²SCAN+U+rVV10 single point with density of states (20 atoms, 48 k-points, 384-point k-mesh for the density of states, spin-polarised): 83 s on 16 vCPUs (Intel Xeon)."]}}